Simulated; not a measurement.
{"material": "amorphous W₇₁Zr₂₉", "family": "amorphous metals", "design": {"base": "W", "second": "Zr", "second_percent": 29, "third": null, "third_percent": 0, "fourth": null, "fourth_percent": 0}, "nominal_atomic_percent": {"W": 71.0, "Zr": 29.0}, "method": "One cell of this glass, which learned potentials quenched from the melt and DFT then relaxed. One cell's values scatter about the glass's. So fast a quench leaves more disorder than a real glass has, and the composition may really crystallise or unmix. VASP then calculated the cells in r²SCAN at one k-point, without spin. A cell counts as relaxed if no force is over 0.15 eV/Å. For the moduli, our DFT code relaxed the atoms of this cell further, to a tolerance of 0.01 eV/Å, in r²SCAN at one k-point, at VASP's volume and with spin treated as in VASP. No atom moved by more than 0.03 Å. Our DFT code then relaxed the atoms again under each of six strains, at ±1%. A cell gives no moduli if an atom then moves by over 0.15 Å. One k-point is coarse for a metal, so a finer mesh could move the moduli either way. The moduli are Voigt's averages, an upper bound. Neighbours are counted within the mean of their solid-angle shells, and their means are over the atoms. The mean bond length averages each kind of bond's median. The formation energy is from the elements' crystals and molecules, whose runs had their own cutoff and k-meshes, with no correction.", "check_against_measurements": {"summary": "Against measurements on amorphous metals, this method's mean error, and its root-mean-square error in a change, were: density 3% high and 9% (31 cases); Young's modulus 9% low and 17% (58 cases, and 2 with no value). Over amorphous materials of all sorts, they were 1% high and 2% for 50 bond lengths, and 1% high and 13% for 53 coordination numbers. No formation energy or thermal conductivity was compared. Magnetisations were compared almost only for alloys rich in Fe, Co and Ni. The spins start parallel, so a dilute alloy can keep a moment here and really be no ferromagnet, as Co₄₅Y₅₅ did, with 0.12 T. Moduli for which DFT relaxed the atoms under strain, as here, weren't compared with measurements. In those that were, a learned potential proposed how the atoms shift, which relaxes them less fully, and so gives stiffer values. So this record's method is probably further below measured moduli, on average, than that comparison shows.", "properties": {"density": {"bar": "missed, with an error in a change of 9%, against a bar of 5.5% and 80% for predicting no change", "least_change_taken_as_resolved": "10%"}, "Young's modulus": {"bar": "unchecked", "least_change_taken_as_resolved": "22%"}}}, "atoms_in_the_cell": {"W": 71, "Zr": 29}, "density_g_per_cm3": 14.271, "youngs_modulus_gpa": 125.901, "mean_coordination": 12.82, "mean_bond_length_angstrom": 2.985, "formation_energy_ev_per_atom": 0.307, "bulk_modulus_gpa": 189.705, "shear_modulus_gpa": 45.308, "failures": [], "structure_from_the_learned_potential": {"cubic_cell_side_angstrom": 12.216, "positions_angstrom": {"W": [[3.995, 4.007, 8.63], [10.669, 2.092, 4.732], [2.502, 6.186, 4.525], [11.46, 0.123, 2.125], [4.022, 5.071, 11.25], [2.046, 3.806, 0.509], [8.75, 4.694, 8.025], [9.772, 8.611, 5.678], [11.621, 2.927, 0.587], [7.819, 8.08, 10.9], [11.987, 10.22, 0.66], [8.006, 10.562, 9.045], [5.194, 5.064, 4.282], [6.541, 5.754, 12.162], [10.335, 3.413, 10.365], [2.099, 8.068, 6.611], [8.866, 7.598, 8.214], [4.581, 7.831, 4.236], [8.876, 5.708, 10.535], [9.343, 10.766, 11.095], [8.306, 12.044, 1.537], [11.508, 7.438, 1.562], [0.08, 0.106, 7.71], [6.253, 8.489, 8.799], [2.114, 2.208, 8.169], [8.791, 2.493, 6.526], [6.752, 7.93, 1.393], [1.248, 0.643, 0.164], [9.357, 7.567, 3.378], [0.934, 5.387, 2.244], [2.891, 3.691, 3.222], [5.165, 2.259, 4.028], [2.961, 2.295, 10.837], [3.327, 3.677, 5.828], [9.525, 1.897, 2.471], [11.607, 7.68, 7.39], [5.455, 3.95, 1.747], [2.978, 0.763, 4.219], [7.137, 0.808, 7.721], [4.642, 8.735, 6.684], [0.813, 9.735, 8.64], [9.939, 12.021, 6.575], [4.295, 1.346, 6.694], [0.406, 4.314, 4.678], [1.299, 2.018, 5.708], [11.894, 11.294, 10.406], [3.343, 9.227, 9.05], [10.368, 10.045, 8.266], [1.018, 7.224, 9.416], [0.207, 1.699, 10.168], [12.139, 9.871, 5.988], [11.852, 9.597, 3.293], [7.54, 3.091, 9.474], [0.349, 12.012, 4.598], [0.733, 2.154, 2.811], [7.696, 3.44, 3.8], [7.264, 5.838, 2.824], [11.018, 5.659, 8.884], [5.186, 12.054, 2.536], [12.15, 7.114, 4.48], [4.391, 6.077, 6.599], [1.991, 11.408, 2.229], [10.407, 0.731, 12.011], [2.354, 9.727, 4.465], [3.53, 1.761, 1.546], [4.996, 1.664, 9.184], [6.59, 1.633, 1.601], [9.083, 6.616, 0.804], [11.304, 5.443, 11.967], [5.487, 2.971, 11.476], [3.471, 6.637, 8.994]], "Zr": [[6.236, 5.775, 9.158], [11.439, 2.968, 7.536], [7.243, 6.808, 5.834], [7.483, 0.761, 4.605], [4.769, 7.923, 11.336], [5.317, 11.18, 8.701], [6.587, 10.325, 12.063], [1.277, 5.281, 7.116], [1.141, 4.402, 10.035], [2.518, 11.279, 6.699], [10.356, 4.714, 2.791], [9.751, 0.822, 9.11], [5.023, 11.167, 5.12], [7.513, 10.093, 6.523], [10.127, 5.459, 5.844], [4.361, 9.559, 1.902], [10.89, 8.2, 10.692], [1.771, 6.775, 12.015], [7.058, 9.553, 3.548], [7.373, 0.813, 10.948], [8.414, 3.605, 0.476], [4.053, 6.261, 1.807], [9.377, 9.508, 1.272], [2.424, 12.005, 9.572], [2.027, 9.828, 11.566], [6.251, 3.555, 6.639], [4.307, 12.16, 11.912], [1.854, 8.272, 2.308], [9.709, 11.1, 4.034]]}}, "structure_relaxed_by_dft": {"cubic_cell_side_angstrom": 12.224, "positions_angstrom": {"W": [[3.991, 4.018, 8.661], [10.807, 1.939, 4.867], [2.523, 6.15, 4.53], [11.367, 0.087, 2.123], [4.019, 5.062, 11.2], [2.017, 3.831, 0.512], [8.799, 4.498, 8.102], [9.8, 8.585, 5.696], [11.607, 2.865, 0.654], [7.872, 8.162, 10.931], [12.08, 10.282, 0.657], [7.992, 10.703, 8.983], [5.195, 5.069, 4.287], [6.541, 5.699, 12.113], [10.333, 3.382, 10.434], [2.136, 8.096, 6.553], [8.93, 7.643, 8.23], [4.631, 7.792, 4.258], [8.834, 5.718, 10.537], [9.313, 10.786, 11.045], [8.33, 12.065, 1.521], [11.49, 7.454, 1.566], [0.008, 0.081, 7.66], [6.347, 8.618, 8.821], [2.091, 2.238, 8.182], [8.753, 2.688, 6.191], [6.744, 7.943, 1.312], [1.153, 0.658, 0.112], [9.381, 7.537, 3.383], [0.953, 5.423, 2.254], [2.916, 3.658, 3.221], [5.184, 2.216, 4.142], [2.891, 2.232, 10.923], [3.375, 3.703, 5.869], [9.528, 1.875, 2.626], [11.618, 7.671, 7.397], [5.463, 3.903, 1.837], [3.07, 0.636, 4.071], [7.083, 0.924, 7.577], [4.673, 8.705, 6.736], [0.807, 9.742, 8.589], [9.932, 12.033, 6.485], [4.504, 1.371, 6.707], [0.467, 4.236, 4.658], [1.449, 1.942, 5.65], [11.83, 11.297, 10.36], [3.33, 9.248, 9.018], [10.346, 10.076, 8.27], [1.042, 7.246, 9.371], [0.146, 1.672, 10.095], [12.178, 9.852, 5.959], [11.864, 9.586, 3.279], [7.227, 3.45, 9.809], [0.364, 12.014, 4.595], [0.815, 2.076, 2.766], [7.654, 3.494, 3.779], [7.23, 5.887, 2.774], [11.015, 5.629, 8.919], [5.164, 12.011, 2.608], [12.174, 7.063, 4.474], [4.404, 6.061, 6.607], [1.885, 11.386, 2.2], [10.338, 0.754, 11.999], [2.375, 9.793, 4.505], [3.543, 1.748, 1.556], [5.035, 1.741, 9.252], [6.599, 1.623, 1.698], [9.069, 6.613, 0.776], [11.257, 5.386, 11.986], [5.4, 2.89, 11.685], [3.467, 6.638, 9.002]], "Zr": [[6.283, 5.966, 9.04], [11.497, 2.977, 7.558], [7.309, 6.756, 5.825], [7.527, 0.678, 4.635], [4.786, 7.944, 11.309], [5.289, 11.243, 8.719], [6.548, 10.369, 12.092], [1.288, 5.325, 7.108], [1.129, 4.364, 10.046], [2.576, 11.35, 6.683], [10.404, 4.735, 2.828], [9.629, 0.954, 9.005], [5.118, 11.144, 5.258], [7.543, 10.044, 6.48], [10.226, 5.435, 5.909], [4.314, 9.529, 1.886], [10.934, 8.202, 10.736], [1.714, 6.78, 12.039], [7.016, 9.561, 3.467], [7.427, 0.906, 10.995], [8.421, 3.604, 0.568], [4.072, 6.256, 1.765], [9.382, 9.506, 1.245], [2.383, 12.052, 9.544], [2.021, 9.757, 11.485], [6.285, 3.66, 6.733], [4.222, 12.064, 11.931], [1.876, 8.264, 2.381], [9.667, 10.992, 3.999]]}}, "run_times": ["tight r²SCAN relaxation in our DFT code, 6 runs (100 atoms): 28 to 61 s each on 16 vCPUs (AMD EPYC, Intel Xeon).", "r²SCAN relaxations in our DFT code at a strain of each sign, 22 runs (100 atoms): 57 to 226 s each on 16 vCPUs (AMD EPYC, Intel Xeon)."]}